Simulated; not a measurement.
{"formula": "CrCl2", "space_group": "P2_1/c", "property": "orbital make-up of the electronic states", "method": {"name": "r²SCAN+U (U = 1 eV on Cr), with Löwdin's projections of the states", "program": "our DFT code", "known_error": "In our tests on eleven compounds of Cr to Ni, VASP's U, which acts on other orbitals than our DFT code's, gave the d states 1 to 9 points more of the valence edge, in one made the lowest empty state another band's, and moved the d states' centre up by up to 0.4 eV and the anion's p down by up to 0.6 in the five where those were compared, while another choice of orbitals often changes a share by 10 to 60% of itself."}, "notes": ["Our DFT code projects the states on free atoms' orbitals, made orthogonal by Löwdin's method, and our own script averages over energy, so counts and shares are approximate.", "A shell's centre is the mean energy of the middle 80% of its filled states, over all its element's atoms, and its marks are the means around their 10% and 90% points. Its count includes its share of the bonds, so a formally empty shell has one too.", "Energies are from the valence-band top, and states are counted down to −17 eV. A shell may have gaps between its marks, so its centre is a mean and needn't be a level. Weight in a distant band can pull a mark far out, and the centre too.", "The U lowers the filled states of the shell that it acts on and raises the empty ones, so these figures depend on its size.", "The shares of the highest filled and the lowest empty state are means over any states that are degenerate with them. Those within 0.3 eV can differ, since a flatter band nearby can outweigh that state.", "The rest of the states lies in shells that aren't named, such as most elements' outer s, or in no orbital, as between the atoms. Most metals' empty p shells aren't projected on, so their neighbours' counts and shares take in part of that weight.", "The remaining notes are on the crystal's structure and ground state.", "In our tests on five chlorides and bromides, the gap in r²SCAN with a U was up to 1.5 eV too narrow.", "r²SCAN+U can choose the wrong magnetic order, or give one to a crystal that really has none.", "With a U, an order of the d orbitals can distort a crystal far more than it really does."], "caution": "The crystal's structure or ground state is in some doubt; see the notes after the results.", "values": {"filled_shells": {"Cr 3d": {"electrons_per_atom": 4.6, "centre_eV": -1.66, "lower_mark_eV": -4.5, "upper_mark_eV": -0.2}, "Cl 3p": {"electrons_per_atom": 5.5, "centre_eV": -3.67, "lower_mark_eV": -5.1, "upper_mark_eV": -2.1}}, "shares_within_0.3_eV_of_the_valence_band_top_percent": {"Cr 3d": 77, "Cl 3p": 17, "the rest": 6}, "shares_within_0.3_eV_of_the_conduction_band_bottom_percent": {"Cr 3d": 70, "Cl 3p": 24, "the rest": 6}, "shares_of_the_highest_filled_state_percent": {"Cr 3d": 73, "Cl 3p": 20, "the rest": 7}, "shares_of_the_lowest_empty_state_percent": {"Cr 3d": 72, "Cl 3p": 20, "the rest": 8}}, "structure": {"cell": {"a": 3.472, "b": 6.046, "c": 7.521, "beta": 116.86}, "sites": [["Cr", "2a", 0, 0, 0], ["Cl", "4e", 0.3632, 0.2235, 0.8607]], "relaxed_in": "r²SCAN+U (U = 1 eV on Cr)", "starting_structure": "a calculated one from the Open Quantum Materials Database"}, "ground_state": {"method": "r²SCAN+U", "program": "our DFT code", "energy_above_hull_meV_per_atom": 0, "magnetic_order": "antiferromagnetic"}, "notes_on_the_results": {"notes": ["The remaining notes are on the crystal's structure and ground state.", "The crystal's relaxation began in space group P4_2/mnm with 6 atoms in the primitive cell, and didn't keep that symmetry.", "The lowest calculated mixture of competing phases rests on the fitted energy of Cr, with which that metal's compounds are usually off by 0.1 eV for each of its atoms, and seldom by over 0.3. Alloys and other metal-rich compounds of Cr are left out in r²SCAN+U, and one of them might lower the mixture.", "The electrons with a U may settle in several states, and this is the lowest that a search found in this cell."]}, "run_times": {"this_property": ["Our DFT code, r²SCAN+U single point with density of states (12 atoms, 4×4×4 k-mesh, 9×9×9 k-mesh for the density of states, spin-polarised): 34 s on 16 vCPUs (Intel Xeon)."]}}